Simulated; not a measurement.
{"formula": "KCeVWO6", "space_group": "Cm", "property": "magnetic ground state among collinear orders", "method": {"name": "r²SCAN+U (U = 1 eV on Ce, 1 eV on V and 3 eV on W)", "program": "dft", "known_error": "On oxides and halides with a U in our tests, it told rightly whether a magnet has a net moment or is an antiferromagnet in 158 of 184, missed measured ordered moments by 0.3 μB on average, and gave an order to 10 of 11 that really have none."}, "notes": ["The moments are spins alone, and a site's is that within a sphere whose radius is about 0.4 of its atom's shortest bond.", "A label such as O1 counts that element's sites, in the structure's order.", "The values with spin–orbit coupling rest on a further run, with no atom moved and the spins started along c. All the others leave it out. A small change in Ce's spin doesn't show that the coupling matters little.", "In our tests on oxides, the gap in r²SCAN with a U missed measured ones by 0.5 eV on average, and was about as often too wide as too narrow.", "With a U, an order of the d orbitals can distort a crystal far more than it really does."], "caution": "Some of these results are doubtful; see the notes after them.", "values": {"magnetic_order": "antiferromagnetic", "kind_of_order_is_decided_in_this_method": true, "net_moment_μB_per_formula_unit": 0.0, "site_moments_μB": {"Ce": [0.97, -0.97], "V": [1.92, -1.92], "W": [0.05, -0.05], "O1": [0.03, -0.03]}, "with_spin_orbit": {"sizes_of_spin_moments_μB": {"Ce": 0.96, "V": 1.91}}, "without_it_on_the_same_k_points": {"sizes_of_spin_moments_μB": {"Ce": 0.97, "V": 1.91}}, "list_of_orders": [{"order": "spins opposed in half of the V–V pairs at 5.59 Å, all at 5.61 Å, none of the Ce–V pairs at 3.39 Å and half at 3.41 Å", "energy_meV_per_magnetic_atom": -17.2}, {"order": "the ground state's order (spins opposed in all of the V–V pairs at 5.59 Å, none at 5.61 Å, all of the Ce–V pairs at 3.39 Å and none at 3.41 Å)", "energy_meV_per_magnetic_atom": -17.0}, {"order": "spins opposed in half of the V–V pairs at 5.59 Å, all at 5.61 Å, all of the Ce–V pairs at 3.39 Å and half at 3.41 Å", "energy_meV_per_magnetic_atom": -16.9}, {"order": "parallel spins", "energy_meV_per_magnetic_atom": 0}, {"order": "Ce opposed to V (spins opposed in none of the V–V pairs at 5.59 Å, none at 5.61 Å, all of the Ce–V pairs at 3.39 Å and all at 3.41 Å)", "energy_meV_per_magnetic_atom": 12.6}]}, "structure": {"cell": {"a": 9.647, "b": 5.606, "c": 5.602, "beta": 125.45}, "sites": [["K", "2a", 0, 0, 0], ["Ce", "2a", 0.4974, 0, 0.4868], ["V", "2a", 0.7511, 0, 0.2509], ["W", "2a", 0.2484, 0, 0.7483], ["O", "2a", 0.0083, 0, 0.5506], ["O", "2a", 0.4913, 0, 0.9143], ["O", "4b", 0.22, 0.252, 0.4897], ["O", "4b", 0.2826, 0.2319, 0.0334]], "relaxed_in": "r²SCAN+U (U = 1 eV on Ce, 1 eV on V and 3 eV on W)", "starting_structure": "a calculated one from the Alexandria database"}, "ground_state": {"method": "r²SCAN+U", "program": "dft", "energy_above_hull_meV_per_atom": 46}, "notes_on_the_results": {"notes": ["By their coarse meshes of k-points, the list's energies can be several meV off.", "The crystal's relaxation began in space group F-43m with 10 atoms in the primitive cell, and didn't keep that symmetry.", "The lowest calculated mixture of competing phases rests on the fitted energy of W, with which that metal's compounds are usually off by 0.1 eV for each of its atoms, and seldom by over 0.3. Alloys and other metal-rich compounds of W are left out in r²SCAN+U, and one of them might lower the mixture.", "V spins are opposed in all of the V–V pairs at 5.58 Å and in none at 5.60 Å. Ce spins are opposed in all of the Ce–Ce pairs at 5.58 Å and in none at 5.60 Å. The spins form alternating (1 0 −1) layers, 2.8 Å apart. In the usual cubic axes of the undistorted crystal, they are (110) layers.", "This is the lowest state found from 13 collinear starts. The list's distances and energies, per Ce or V atom, are from rougher runs with fewer k-points, on the structure relaxed from parallel spins. With the two compared states relaxed and with the full k-points, this state lies 18.9 meV per Ce or V atom below parallel spins. The order that is lowest in the list has no final run to set against this one, so the pattern of the opposed spins is in doubt. The list leaves out further states, from −15.5 up.", "The electrons with a U may settle in several states, and this is the lowest that a search found in this cell. The orbitals with a U have less symmetry than the starting structure, and the atoms were free to follow. The moment on Ce is the spin alone, without the orbital moment, which opposes the spin and is usually larger."]}}